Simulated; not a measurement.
{"formula": "YIrP", "space_group": "P2_13", "property": "electric field gradients and quadrupole couplings", "method": {"name": "r²SCAN", "program": "dft", "known_error": "These runs use's own PAW data, which differ from the ground state's."}, "notes": ["The gradients are for atoms at rest. Vzz is the tensor's principal value of largest size. A coupling is the size of eQVzz/h, for the isotope's tabulated quadrupole moment Q (Stone, IAEA, INDC(NDS)-0833, 2021).", "Spin–orbit coupling is left out, which can move the gradients at and beside Ir. In our tests it moved some heavy elements' by next to nothing, and Bi's in Bi₂Se₃ by over half."], "caution": "Some of these results are doubtful; see the notes after them.", "values": {"sites": {"Y": {"Vzz_1e21_V_per_m2": 2.94, "asymmetry": 0.0}, "Ir": {"Vzz_1e21_V_per_m2": 25.3, "asymmetry": 0.0, "Vzz_axis": "along ⟨111⟩", "isotope": "191Ir", "quadrupole_coupling_size_MHz": 499, "highest_NQR_line_MHz": 249}, "P": {"Vzz_1e21_V_per_m2": -0.07, "asymmetry": 0.0}}}, "structure": {"cell": {"a": 6.118}, "sites": [["Y", "4a", 0.0856, 0.0856, 0.0856], ["Ir", "4a", 0.4275, 0.4275, 0.4275], ["P", "4a", 0.8148, 0.8148, 0.8148]], "relaxed_in": "r²SCAN", "starting_structure": "a calculated one from the Alexandria database"}, "ground_state": {"method": "r²SCAN", "program": "dft", "energy_above_hull_meV_per_atom": 0, "magnetic_order": "none"}, "notes_on_the_results": {"notes": ["Among the atoms of Ir, Vzz lies along 4 different directions.", "By Löwdin's projections in the DFT code, Ir's d orbitals hold 8.15 electrons, and dxy + dx²−y² − (dxz + dyz)/2 − dz² is −0.27, with z along the axis of Vzz. These counts move charge from anions to cations, so they compare only between sites with like neighbours, and to about 0.03 electron. A positive imbalance makes Vzz more positive, but uneven p orbitals, which aren't counted, often outweigh it.", "The gradient at Ir is less sure than the known error says.", "At Y and P, a coarser mesh of k-points may change the gradient by up to a quarter, or by 0.04 × 10²¹ V/m² where it is small."]}, "run_times": {"this_property": ["r²SCAN single point with electric field gradients (12 atoms, 864 k-points): 75 s on 4 vCPUs (Intel Xeon).", "r²SCAN single point with electric field gradients on a coarser k-mesh as a check (12 atoms, 432 k-points): 23 s on 4 vCPUs (Intel Xeon).", "r²SCAN single point (12 atoms, 432 k-points): 24 s on 4 vCPUs (AMD EPYC).", "Together these used 8.1 vCPU-minutes."]}}